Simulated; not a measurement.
{"formula": "AgCd2GaSe4", "space_group": "I-42m", "property": "point defect", "of": {"defect": "Ga on Cd's site"}, "method": {"name": "HSE06 supercell at one k-point, with the atoms held where r²SCAN+rVV10 left them after a search in PBEsol, and corrected for its size", "program": "VASP 6.6.1, with our DFT code for the band gap and the permittivities, and pydefect 0.10.1 for the correction", "known_error": "This sort of defect wasn't checked systematically, but donors' levels deeper than 0.1 eV were 0.3 eV from measured ones on average, and anion vacancies' 0.5 eV."}, "notes": ["Charges from +1 to −1 were calculated, in a supercell of 48 atoms whose images lie 11.2 Å apart. There, at one mean-value k-point, away from Γ, VASP relaxed nine defect structures with PBEsol, and then, with r²SCAN+rVV10, the best at each charge that the defect held. A relaxation stops, often at its first step in the second functional, once it is predicted to gain under 4 meV more in the first or 8 meV in the second, and that gain is counted. One that runs out of steps may have up to 50 meV left. The size correction (after Kumagai and Oba) uses a static permittivity of 10.1 to 10.2 by axis.", "Only the nearest neighbours are listed, so longer bonds may be left out.", "A shallow level's depth isn't the hybrid's own, since the model takes its mass and permittivity from the study in r²SCAN.", "The remaining notes are on the crystal's structure and ground state.", "r²SCAN+rVV10 puts Cu's and Ag's filled d levels too high, so such a compound's gap is typically 0.6 to 1.1 eV too narrow, and can close."], "values": {"host_band_gap_eV": 1.44, "stable_charges": [1, 0], "transition_levels": [{"charges": "+1/0", "above_valence_band_eV": 1.43, "below_conduction_band_eV": 0.01, "kind": "shallow donor"}]}, "structure": {"cell": {"a": 6.053, "c": 11.533}, "sites": [["Ag", "2a", 0, 0, 0], ["Cd", "4d", 0, 0.5, 0.25], ["Ga", "2b", 0, 0, 0.5], ["Se", "8i", 0.2334, 0.2334, 0.383]], "relaxed_in": "r²SCAN+rVV10", "starting_structure": "a calculated one from the Alexandria database"}, "ground_state": {"method": "r²SCAN+rVV10", "program": "our DFT code", "energy_above_hull_meV_per_atom": 2, "magnetic_order": "none"}, "notes_on_the_results": {"notes": ["VASP then ran HSE06 on two of the defect's structures and on the perfect cell, with the atoms held. Those are the states that were stable in r²SCAN or might become so, and the hybrid hasn't tested any other charge. The valence-band top is the perfect cell's highest level, moved by r²SCAN's step from its k-point to the true top, and the gap of 1.4 eV is HSE06's by our DFT code.", "As the Fermi level rises through the gap, the defect's charge goes from +1 to 0. (+1/0) is shallow: no deeper state of its electron was found, and a hydrogen-like model with a calculated band mass of 0.11 free-electron masses binds it by roughly 0.015 eV. No negative state was found to be stable in the gap.", "Counting from the valence-band top, the study from r²SCAN+rVV10's energies, in the same gap, has (+1/0) shallow, about 0.015 eV from the conduction-band bottom by a hydrogen-like model.", "At a charge of +1, it has 4 Se at 2.44 Å, where Cd had 4 Se at 2.64 Å.", "At a charge of −1 the extra electrons spread widely from each of the search's usual starting structures that settled in PBEsol, whose conduction band lies too low. So two distorted starting structures were relaxed again at a k-point where that band lies 0.64 eV higher. The lowest structure that kept those electrons localised was relaxed in r²SCAN+rVV10 at the usual k-point, and kept them there too."]}, "run_times": {"this_property": ["Our DFT code, r²SCAN single point, 2 runs (8 atoms): 9 s (75 k-points) and 14 s (200 k-points) on 4 vCPUs (AMD EPYC).", "Our DFT code, r²SCAN single point with band energies, 3 runs (8 atoms, 5×5×5 k-mesh): from 10 s (bands at 3 k-points) to 25 s (bands at 70 k-points) on 4 vCPUs (AMD EPYC), summing to 47 s.", "Our DFT code, HSE06 single point with band energies (8 atoms, 75 k-points, bands at 1 k-point): 47 s on 16 vCPUs (AMD EPYC).", "Our DFT code, r²SCAN DFPT Γ-point phonons, permittivity and Born charges with their ground state (8 atoms, 5×5×5 k-mesh, further k-points of its own for the field's response): 67 s on 16 vCPUs (AMD EPYC).", "pydefect, finite-size charge corrections, 12 runs: 1 to 3 s each on 4 vCPUs (AMD EPYC), summing to 27 s.", "Its runs, timed or not, include those on the perfect crystal, and the semilocal search for the defect's structures."]}}